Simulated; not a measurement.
{"material": "amorphous SiO₂/largely crystalline HfO₂ with an oxide layer of 75% Mg and 25% Ta", "family": "dipole layers between amorphous silica and largely crystalline hafnia", "design": {"dopant": "Mg", "codopant": "Ta", "share": 25}, "added_cations_1e14_per_cm2": {"Mg": 5.44, "Ta": 1.81}, "method": "Learned potentials made this structure. NEP89 quenched the two films, and PET-MAD relaxed them, and then, with every mass set to 25 u, melted the middle of the stack at 5000 K, held it at 3200 K for 4.5 ps, cooled it to 1400 K in 9 ps and then to 100 K, and relaxed it. r²SCAN at 500 eV (PAW, Γ point, dipole correction) then relaxed it for up to 12 steps, towards 0.12 eV/Å. Atoms tagged 0 stayed where the potentials put them, and those tagged 2 moved as one body. The undoped stacks' and crystalline oxides' values were calculated beforehand in the DFT code, with the same PAW files. A threshold shift is the vacuum step of a blank, which is the same stack with a layer of HfO₂, less this stack's.", "check_against_measurements": "This method missed its check: for six elements, differences between mean shifts were 0.32 V off, where 0.25 was allowed and predicting no change gives 0.44. That supports a large change's direction, and not its size. The other quantities are unchecked.", "limits": "There is no silicon channel, gate metal or fixed charge, and the layer was put at the interface by hand. The potentials have no explicit long-range electrostatics. PET-MAD's energies favour large dipoles more than r²SCAN's do, so it probably exaggerates differences between layers. The slab's free faces can set its gap. The melt's height is fixed by an assumed volume for each oxide, which the added thickness mostly repeats.", "note": "This is one small glass. Its step scatters from glass to glass by 0.6 to 1.2 V, depending on the layer, so only the mean of many is a prediction. A state's shares are as the DFT code divides it among the atoms, and another division would give other shares.", "zero_of_the_shifts": "The blank only adds HfO₂ to HfO₂, which should shift nothing, yet its vacuum step lies 0.26 ± 0.05 V from that of the stack with no layer, for an unknown cause. So the zero of these shifts is unsure by about that much, and those from the blank were mostly more negative than the measured ones.", "threshold_shift_of_all_cells_V": {"mean": -0.267, "standard_error": 0.081, "cells": 128, "mean_from_the_stack_with_no_layer": -0.003}, "r2SCAN": {"vacuum_step_hafnia_less_silica_eV": -1.626, "slab_gap_eV": 4.09, "highest_filled_state_shares": {"Si": 0.02, "O": 0.94, "Hf": 0.02, "Ta": 0.0, "Mg": 0.02}, "lowest_empty_state_shares": {"Si": 0.0, "O": 0.34, "Hf": 0.13, "Ta": 0.52, "Mg": 0.0}, "threshold_shift_V": 0.147, "largest_force_left_eV_per_angstrom": 0.119, "dopants": {"Mg": {"effective_coordination_number": 4.57, "oxygen_bond_angstrom": 2.036, "share_of_its_oxygens_on_Si": 0.29, "share_of_its_oxygens_on_Hf": 0.75}, "Ta": {"effective_coordination_number": 5.26, "oxygen_bond_angstrom": 1.973, "share_of_its_oxygens_on_Si": 0.0, "share_of_its_oxygens_on_Hf": 1.0}}, "Si_O_Si_bridges": 44, "oxygens_on_one_Si": 8, "O_O_bonds": 0}, "structure_from_the_learned_potentials": {"cell_angstrom": [10.5, 10.5, 28.0], "elements": "Si O Si O O O O O O Si O O Si O O O Si O O O Si O O O Si O O O O O Si O Si Si Si Si Si Si O O O O O Si Si O O O Si O O Si O Si Si O O Si O Si O O O O Si O O O O O Si O O Hf O O O O O O O O Hf Hf O Hf O O Hf O O O O O O O O O Hf Hf Hf Hf Hf Hf Hf O Hf O O O O O Hf Hf Hf Hf O O O Hf O O O Hf O O O Hf O O O O O Hf Hf O O O O Hf O Hf O O O Ta O O Mg Mg O Ta Mg Mg O Mg O Mg O O O O O", "tags": "0010100110000100011111110000010100001110001101101101011001100100011011102112212211121121212121122212121112211112112122112222112222121221121212211111111111111111111", "positions_angstrom": [[4.132, 8.754, 5.771], [2.688, 8.373, 5.069], [0.668, 10.094, 11.228], [7.721, 10.191, 6.132], [10.451, 8.713, 11.561], [3.812, 10.216, 6.378], [1.936, 1.716, 5.889], [2.668, 1.952, 10.768], [7.047, 6.71, 12.053], [5.612, 3.394, 6.482], [0.353, 2.418, 7.979], [10.269, 0.332, 6.485], [8.254, 7.881, 8.306], [9.413, 3.073, 10.12], [8.756, 3.938, 7.741], [3.432, 5.638, 8.189], [9.342, 2.672, 8.572], [1.832, 10.16, 10.068], [4.396, 3.791, 10.531], [6.633, 2.662, 10.414], [5.668, 6.189, 12.929], [6.299, 5.391, 9.767], [8.3, 1.902, 12.237], [1.345, 6.26, 9.707], [0.407, 1.832, 6.44], [3.043, 1.366, 8.158], [9.001, 9.326, 8.289], [4.945, 4.82, 6.059], [0.233, 7.231, 5.39], [2.14, 7.159, 12.132], [9.237, 6.753, 5.829], [3.368, 7.785, 9.835], [8.638, 3.799, 6.114], [2.546, 6.866, 8.814], [3.883, 5.871, 6.634], [1.753, 7.31, 5.916], [3.564, 7.625, 11.445], [6.78, 1.668, 11.716], [4.433, 0.088, 9.835], [9.83, 2.774, 5.613], [2.514, 5.866, 5.739], [5.71, 3.415, 8.087], [3.288, 2.938, 13.114], [3.174, 3.336, 11.478], [7.04, 8.724, 5.913], [5.752, 2.374, 18.337], [1.334, 10.436, 12.765], [8.46, 1.379, 8.094], [5.764, 3.827, 9.675], [10.121, 0.737, 10.817], [4.424, 7.41, 6.659], [1.247, 5.881, 11.287], [5.634, 8.903, 5.108], [6.623, 6.839, 10.44], [9.685, 2.168, 11.44], [9.16, 6.843, 7.452], [8.917, 5.226, 5.401], [2.969, 0.773, 9.674], [8.107, 7.258, 9.805], [3.354, 1.25, 6.59], [6.888, 8.104, 7.434], [10.295, 5.777, 11.818], [7.098, 3.296, 5.817], [4.581, 2.198, 6.078], [8.854, 0.055, 7.244], [5.8, 1.951, 12.935], [6.52, 0.081, 11.327], [1.863, 7.658, 7.536], [2.156, 4.565, 11.485], [4.643, 6.421, 11.636], [5.296, 9.649, 10.824], [8.114, 7.74, 5.166], [9.158, 1.564, 22.877], [6.922, 8.627, 17.704], [8.094, 5.152, 19.016], [6.35, 1.562, 22.927], [9.159, 5.067, 22.874], [8.125, 8.57, 19.298], [1.42, 3.313, 21.115], [3.915, 8.563, 22.878], [8.435, 2.891, 17.163], [10.365, 1.605, 14.885], [1.624, 8.581, 17.37], [10.454, 10.311, 22.504], [0.327, 2.708, 12.428], [4.26, 3.615, 18.85], [3.91, 1.569, 22.873], [5.378, 8.401, 18.96], [7.787, 1.564, 21.404], [5.81, 4.609, 13.175], [3.951, 6.812, 20.918], [6.06, 7.072, 16.793], [9.165, 8.565, 22.878], [0.147, 1.582, 19.405], [5.132, 7.038, 14.129], [3.907, 5.067, 22.878], [6.348, 5.062, 22.928], [3.944, 3.32, 20.918], [6.962, 5.307, 17.127], [5.204, 6.813, 22.504], [9.567, 6.798, 18.849], [2.538, 5.064, 21.402], [5.165, 3.165, 14.345], [1.624, 5.021, 17.44], [9.593, 3.172, 18.862], [6.67, 3.314, 21.114], [10.456, 6.813, 22.499], [3.048, 10.169, 17.192], [8.43, 5.015, 15.643], [8.412, 10.344, 17.077], [2.99, 6.753, 17.04], [9.196, 3.312, 20.92], [1.459, 1.712, 13.715], [4.203, 10.043, 18.822], [7.786, 5.064, 21.404], [9.783, 6.481, 15.544], [9.198, 10.312, 20.92], [1.1, 5.064, 22.925], [0.139, 8.646, 18.844], [9.63, 10.45, 18.889], [1.099, 1.562, 22.931], [6.356, 8.565, 22.929], [6.673, 10.312, 21.112], [5.199, 3.314, 22.502], [2.559, 1.636, 15.478], [0.633, 4.946, 15.573], [6.674, 6.815, 21.117], [5.206, 10.312, 22.502], [1.423, 10.314, 21.116], [3.949, 10.31, 20.921], [0.741, 8.778, 15.492], [9.199, 6.815, 20.918], [0.625, 2.975, 17.318], [2.542, 8.565, 21.404], [2.536, 1.564, 21.404], [3.093, 1.524, 19.018], [2.785, 5.078, 19.272], [1.426, 6.815, 21.11], [0.132, 4.966, 18.885], [10.45, 3.312, 22.504], [0.633, 0.191, 17.356], [7.791, 8.564, 21.405], [1.106, 8.562, 22.927], [2.799, 8.588, 19.223], [5.874, 10.381, 17.531], [2.059, 1.59, 17.283], [6.326, 1.977, 15.624], [9.564, 7.47, 13.893], [9.116, 7.248, 11.962], [10.021, 10.392, 15.755], [5.455, 4.566, 15.87], [7.003, 1.512, 17.285], [4.12, 6.788, 18.913], [4.522, 6.41, 15.803], [3.068, 3.456, 17.241], [9.757, 3.377, 15.673], [4.218, 9.04, 11.932], [0.764, 8.439, 13.449], [5.391, 5.178, 18.569], [0.482, 6.798, 17.297], [5.909, 8.286, 10.156], [8.07, 1.447, 19.23], [8.481, 7.143, 17.144]]}, "structure_after_r2SCAN": {"cell_angstrom": [10.5, 10.5, 28.0], "elements": "Si O Si O O O O O O Si O O Si O O O Si O O O Si O O O Si O O O O O Si O Si Si Si Si Si Si O O O O O Si Si O O O Si O O Si O Si Si O O Si O Si O O O O Si O O O O O Si O O Hf O O O O O O O O Hf Hf O Hf O O Hf O O O O O O O O O Hf Hf Hf Hf Hf Hf Hf O Hf O O O O O Hf Hf Hf Hf O O O Hf O O O Hf O O O Hf O O O O O Hf Hf O O O O Hf O Hf O O O Ta O O Mg Mg O Ta Mg Mg O Mg O Mg O O O O O", "tags": "0010100110000100011111110000010100001110001101101101011001100100011011102112212211121121212121122212121112211112112122112222112222121221121212211111111111111111111", "positions_angstrom": [[4.132, 8.754, 5.771], [2.688, 8.373, 5.069], [0.692, 10.03, 11.063], [7.721, 10.191, 6.132], [10.524, 8.621, 11.354], [3.812, 10.216, 6.378], [1.936, 1.716, 5.889], [2.704, 1.896, 10.775], [7.098, 6.655, 12.002], [5.612, 3.394, 6.482], [0.353, 2.418, 7.979], [10.269, 0.332, 6.485], [8.254, 7.881, 8.306], [9.436, 3.067, 10.119], [8.756, 3.938, 7.741], [3.432, 5.638, 8.189], [9.342, 2.672, 8.572], [1.843, 10.146, 9.909], [4.451, 3.752, 10.447], [6.715, 2.637, 10.358], [5.703, 6.078, 12.778], [6.408, 5.347, 9.698], [8.339, 1.866, 12.214], [1.33, 6.298, 9.711], [0.407, 1.832, 6.44], [3.043, 1.366, 8.158], [9.001, 9.326, 8.289], [4.945, 4.82, 6.059], [0.233, 7.231, 5.39], [2.287, 7.104, 12.1], [9.237, 6.753, 5.829], [3.385, 7.814, 9.792], [8.638, 3.799, 6.114], [2.546, 6.866, 8.814], [3.883, 5.871, 6.634], [1.753, 7.31, 5.916], [3.677, 7.61, 11.376], [6.836, 1.623, 11.639], [4.48, 0.087, 9.814], [9.83, 2.774, 5.613], [2.514, 5.866, 5.739], [5.71, 3.415, 8.087], [3.336, 2.986, 12.998], [3.229, 3.332, 11.377], [7.04, 8.724, 5.913], [6.028, 2.444, 18.02], [1.425, 10.327, 12.561], [8.46, 1.379, 8.094], [5.843, 3.807, 9.646], [10.124, 0.688, 10.751], [4.424, 7.41, 6.659], [1.318, 5.875, 11.279], [5.634, 8.903, 5.108], [6.615, 6.806, 10.4], [9.722, 2.12, 11.402], [9.16, 6.843, 7.452], [8.917, 5.226, 5.401], [3.008, 0.744, 9.64], [8.128, 7.247, 9.801], [3.354, 1.25, 6.59], [6.888, 8.104, 7.434], [10.423, 5.805, 11.965], [7.098, 3.296, 5.817], [4.581, 2.198, 6.078], [8.854, 0.055, 7.244], [5.765, 1.864, 12.783], [6.636, 0.038, 11.223], [1.863, 7.658, 7.536], [2.203, 4.543, 11.336], [4.79, 6.399, 11.393], [5.381, 9.636, 10.754], [8.114, 7.74, 5.166], [9.342, 1.479, 22.548], [7.108, 8.57, 17.37], [8.256, 5.07, 18.692], [6.533, 1.477, 22.598], [9.343, 4.981, 22.546], [8.3, 8.488, 18.969], [1.603, 3.228, 20.786], [4.098, 8.478, 22.549], [8.714, 2.742, 16.82], [10.666, 1.48, 14.709], [1.827, 8.458, 17.067], [10.637, 10.226, 22.175], [0.392, 2.66, 12.351], [4.441, 3.568, 18.507], [4.093, 1.484, 22.544], [5.552, 8.307, 18.599], [7.97, 1.478, 21.075], [5.808, 4.503, 12.996], [4.134, 6.727, 20.589], [6.265, 7.027, 16.411], [9.349, 8.48, 22.549], [0.333, 1.476, 19.123], [5.005, 6.949, 13.875], [4.09, 4.981, 22.55], [6.532, 4.977, 22.599], [4.128, 3.235, 20.589], [7.124, 5.26, 16.843], [5.387, 6.728, 22.175], [9.743, 6.707, 18.529], [2.722, 4.979, 21.073], [5.168, 3.063, 14.234], [1.779, 4.916, 17.121], [9.814, 3.058, 18.544], [6.853, 3.228, 20.786], [10.64, 6.728, 22.17], [3.257, 10.054, 16.864], [8.573, 4.919, 15.349], [8.604, 10.228, 16.756], [3.139, 6.69, 16.788], [9.379, 3.227, 20.592], [1.665, 1.607, 13.457], [4.387, 9.95, 18.5], [7.97, 4.978, 21.075], [9.908, 6.384, 15.247], [9.382, 10.227, 20.591], [1.283, 4.979, 22.596], [0.326, 8.541, 18.53], [9.832, 10.346, 18.568], [1.283, 1.477, 22.602], [6.539, 8.48, 22.6], [6.856, 10.227, 20.783], [5.382, 3.228, 22.173], [2.91, 1.545, 15.142], [0.792, 4.848, 15.257], [6.858, 6.73, 20.788], [5.39, 10.226, 22.173], [1.606, 10.229, 20.787], [4.133, 10.225, 20.592], [1.009, 8.694, 15.209], [9.383, 6.73, 20.589], [0.875, 2.884, 17.045], [2.725, 8.479, 21.075], [2.719, 1.479, 21.076], [3.319, 1.458, 18.634], [2.94, 4.976, 18.949], [1.609, 6.73, 20.781], [0.298, 4.875, 18.57], [10.633, 3.227, 22.175], [0.846, 0.109, 17.063], [7.974, 8.478, 21.076], [1.289, 8.477, 22.598], [2.984, 8.503, 18.918], [6.076, 10.359, 17.308], [2.291, 1.481, 16.919], [6.475, 1.917, 15.371], [9.573, 7.608, 13.771], [9.147, 7.239, 11.842], [10.214, 10.236, 15.464], [5.606, 4.504, 15.638], [7.218, 1.458, 17.004], [4.266, 6.726, 18.613], [4.649, 6.322, 15.599], [3.296, 3.4, 16.86], [9.963, 3.282, 15.331], [4.332, 9.013, 11.882], [0.89, 8.36, 13.229], [5.53, 5.168, 18.246], [0.64, 6.693, 16.968], [5.958, 8.279, 10.06], [8.263, 1.356, 18.909], [8.658, 7.058, 16.837]]}, "run_times": ["melt and quench of 2 cells with the learned potential PET-MAD, 64 runs (163 atoms): 2,509 to 5,820 s each on 4 vCPUs (AMD EPYC, Intel Xeon).", "r²SCAN relaxation, 128 runs (163 atoms): 96 to 949 s each on 16 vCPUs (AMD EPYC, Intel Xeon).", "HSE06 single point, 4 runs (163 atoms): 372 to 1,101 s each on 16 vCPUs (AMD EPYC, Intel Xeon)."]}